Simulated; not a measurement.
{"material": "amorphous Ti₀.₆Sc₀.₄O₁.₈ on monolayer WS₂", "family": "amorphous insulators on monolayer channels", "design": {"channel": "WS2", "host": "Ti", "guest": "Sc", "share": 0.4, "nitrogen": 0}, "what": "one periodic stack of amorphous Ti₀.₆Sc₀.₄O₁.₈ and monolayer WS₂, with two interfaces", "formula": "Sc16Ti24W12H8O76S24", "method": "A stack is periodic, with one perfect trigonal prismatic sheet of 12 formula units between the two faces of a film of the insulator. The film was melted and quenched alone by the learned potential PET-MAD, with every mass set to 25 u, and four hydrogens on each face, which extra anions balance (two H₂O in an oxide). Restraints kept it within 21 Å, the anions apart, and each hydrogen on an anion near its face. That potential, with D3's dispersion, laid the sheet on the film and set the stack's height. Then r²SCAN+rVV10 relaxed its atoms for up to about eight steps at Γ, and r²SCAN at one other k-point lined up the sheet and the film's middle by the potentials at their atoms. The insulator's edges are medians over 6 cells of the glass alone, which PET-MAD quenched and r²SCAN relaxed. They are from PBE0 with 1/ε∞ of exact exchange, in one snapshot of PET-MAD's zero-point and 300 K vibrations. The sheet is cut from the 2H crystal, as r²SCAN+rVV10 relaxes that. Its edges are the free sheet's in HSE06, each moved as spin–orbit coupling moves r²SCAN's. The code is our DFT code, but for the crystal, the spin–orbit shifts and the glass's ε∞, which are VASP's.", "check_against_measurements": {"summary": "This method failed its check, against 20 barriers for holes by photoemission on MoS₂ and WS₂ of one or more layers. A change of insulator was 1.31 eV off (root mean square), where 0.5 was allowed and predicting no change gives 1.28. The values were 1.0 eV off, and the worst, one each of TiO₂ and ZnO, 2.5 eV. Three changes of channel on silica were 0.95 eV off, against 0.57. Six conduction edges by internal photoemission were from 0.4 eV too low to 1.4 eV too high. These figures are from before hydrogen was tethered to the anions in the melt. The channel's gap, which the barrier for electrons subtracts, is unchecked, as are the density, the permittivity and the bonds.", "properties": {}}, "caveats": ["The barriers rest on the dipoles of the film's faces, which the potential and the assumed amount of hydrogen set, and the standard errors leave that out. The potential feels no long-range field, and nothing keeps a film unpolarised. So a stack's barriers are for the film's middle, between faces whose own can differ by 2 eV. An insulator that is grown on a sheet may meet it quite differently, and its screening of the sheet's gap isn't included.", "A stack has a gap if r²SCAN gives it over 0.3 eV at its one k-point. The others are averaged in, and the mean is unsound if they are the majority.", "By our own rule, a cell is partly crystallised if its cations' strongest Bragg peak is over half a perfect crystal's. Glassy ones have 0.15 to 0.4 of it, and some lie between.", "The hybrid's gaps of these glasses can miss those of real films by about 2 eV either way. Silica's is 9.9 eV against a measured 8.9 (Afanas'ev and Stesmans, 2000).", "The quick quench leaves defects in some films, such as molecules of water, or silicon with under four anions."], "this_stack": {"electron_barrier_ev": 0.932, "hole_barrier_ev": 1.926, "r2scan_gap_at_one_k_point_ev": 2.324}, "mean_of_all_stacks": {"electron_barrier_ev": 0.622, "hole_barrier_ev": 2.236, "percent_with_a_gap": 100.0}, "partly_crystallised": false, "strongest_bragg_peak_of_the_cations": 0.419, "closest_pair_across_without_hydrogen": {"atoms": "S–O", "angstrom": 2.83}, "hydrogens_on_no_anion": 0, "oxygens_with_two_or_more_hydrogens": 1, "quench_ps": 14.7, "structure_from_learned_potential": {"lattice_angstrom": [[10.97, 0.0, 0.0], [-5.485, 9.5, 0.0], [0.0, 0.0, 21.044]], "sites_fractional": [["W", 0.1836, 0.6555, 0.0681], ["S", 0.8508, 0.3204, 0.9936], ["S", 0.8505, 0.323, 0.1423], ["W", 0.3522, 0.9891, 0.0692], ["S", 0.0177, 0.6557, 0.9927], ["S", 0.0164, 0.6555, 0.142], ["W", 0.1843, 0.1563, 0.0694], ["S", 0.85, 0.8224, 0.9941], ["S", 0.8492, 0.8202, 0.1407], ["W", 0.3498, 0.4889, 0.0688], ["S", 0.0169, 0.155, 0.9953], ["S", 0.0168, 0.1558, 0.1431], ["W", 0.5168, 0.822, 0.0689], ["S", 0.1834, 0.4885, 0.994], ["S", 0.1835, 0.4896, 0.1429], ["W", 0.5169, 0.3226, 0.0684], ["S", 0.1864, 0.9897, 0.9959], ["S", 0.1842, 0.9884, 0.1423], ["W", 0.6824, 0.6539, 0.0678], ["S", 0.3493, 0.3217, 0.9943], ["S", 0.3508, 0.323, 0.1431], ["W", 0.8503, 0.9888, 0.069], ["S", 0.5161, 0.6557, 0.9941], ["S", 0.5176, 0.656, 0.1428], ["W", 0.684, 0.1558, 0.0682], ["S", 0.3516, 0.8235, 0.9943], ["S", 0.3503, 0.8219, 0.1431], ["W", 0.8505, 0.4888, 0.0673], ["S", 0.5169, 0.1554, 0.9946], ["S", 0.5183, 0.1566, 0.1429], ["W", 0.0171, 0.8211, 0.0676], ["S", 0.6832, 0.4884, 0.9932], ["S", 0.6845, 0.4893, 0.1421], ["W", 0.0176, 0.3229, 0.0686], ["S", 0.6843, 0.9876, 0.9952], ["S", 0.6836, 0.9903, 0.1425], ["Ti", 0.602, 0.8084, 0.3219], ["Sc", 0.0353, 0.0502, 0.7051], ["O", 0.3131, 0.4251, 0.652], ["O", 0.6481, 0.9923, 0.3581], ["Sc", 0.0448, 0.8939, 0.5688], ["O", 0.7856, 0.0521, 0.5238], ["Ti", 0.3423, 0.7216, 0.7722], ["Sc", 0.5094, 0.4936, 0.7031], ["O", 0.646, 0.4774, 0.6258], ["O", 0.3422, 0.4441, 0.5236], ["O", 0.0774, 0.5452, 0.4411], ["O", 0.3393, 0.8386, 0.4359], ["Ti", 0.7181, 0.9793, 0.4438], ["Sc", 0.7754, 0.7254, 0.4579], ["O", 0.8039, 0.5438, 0.4533], ["Ti", 0.4774, 0.9888, 0.379], ["O", 0.2345, 0.9095, 0.6038], ["O", 0.3059, 0.9979, 0.3534], ["Ti", 0.7592, 0.5289, 0.5537], ["O", 0.4149, 0.8093, 0.3253], ["O", 0.9656, 0.1835, 0.6695], ["O", 0.693, 0.6986, 0.7122], ["O", 0.3788, 0.4009, 0.805], ["O", 0.907, 0.112, 0.4098], ["Ti", 0.2675, 0.6885, 0.3793], ["O", 0.5941, 0.5623, 0.5008], ["Ti", 0.7104, 0.3333, 0.7633], ["O", 0.6289, 0.9594, 0.6273], ["O", 0.1168, 0.1018, 0.6146], ["O", 0.0396, 0.9803, 0.8758], ["O", 0.6292, 0.8033, 0.4845], ["O", 0.9228, 0.8718, 0.7643], ["Ti", 0.4757, 0.0169, 0.832], ["Ti", 0.1403, 0.8964, 0.4024], ["O", 0.4245, 0.64, 0.7202], ["O", 0.5389, 0.2067, 0.7994], ["Ti", 0.6252, 0.0487, 0.6992], ["O", 0.8714, 0.261, 0.5901], ["Ti", 0.9714, 0.3674, 0.6661], ["Sc", 0.6908, 0.3396, 0.4177], ["Sc", 0.0943, 0.8695, 0.8169], ["O", 0.7472, 0.8428, 0.3834], ["O", 0.728, 0.879, 0.2641], ["O", 0.1937, 0.9908, 0.7321], ["O", 0.2819, 0.7295, 0.674], ["Sc", 0.9737, 0.3268, 0.3788], ["O", 0.5242, 0.3813, 0.4087], ["O", 0.9502, 0.2044, 0.2972], ["Ti", 0.2423, 0.2978, 0.5884], ["O", 0.0923, 0.0393, 0.3782], ["O", 0.028, 0.2907, 0.859], ["O", 0.6625, 0.232, 0.6784], ["O", 0.9875, 0.0022, 0.5059], ["O", 0.8352, 0.3713, 0.8342], ["O", 0.1693, 0.9014, 0.4875], ["O", 0.4562, 0.9653, 0.7386], ["O", 0.8374, 0.297, 0.4613], ["O", 0.6464, 0.0986, 0.8795], ["O", 0.6798, 0.9133, 0.7333], ["O", 0.3497, 0.7062, 0.5501], ["O", 0.5751, 0.0311, 0.4623], ["Sc", 0.8488, 0.6455, 0.7264], ["O", 0.1818, 0.7502, 0.7725], ["O", 0.9459, 0.7685, 0.3999], ["O", 0.7672, 0.1661, 0.7624], ["O", 0.9012, 0.5023, 0.5691], ["O", 0.8592, 0.9213, 0.6263], ["O", 0.1259, 0.7304, 0.3547], ["O", 0.3102, 0.0096, 0.8478], ["O", 0.5522, 0.1791, 0.3622], ["O", 0.1213, 0.4794, 0.6147], ["Ti", 0.4611, 0.6429, 0.5074], ["O", 0.5265, 0.67, 0.6062], ["O", 0.0807, 0.2596, 0.5337], ["Ti", 0.3014, 0.4512, 0.3578], ["Ti", 0.9583, 0.5947, 0.3987], ["Ti", 0.8207, 0.1864, 0.844], ["O", 0.3696, 0.248, 0.5658], ["Sc", 0.3702, 0.2066, 0.3638], ["Sc", 0.3548, 0.9041, 0.532], ["Ti", 0.0917, 0.1476, 0.4496], ["O", 0.6266, 0.704, 0.8456], ["O", 0.8624, 0.4359, 0.3524], ["Sc", 0.5208, 0.2548, 0.6226], ["Sc", 0.6889, 0.1676, 0.5373], ["O", 0.6652, 0.4685, 0.7564], ["Ti", 0.4614, 0.3665, 0.492], ["O", 0.6178, 0.3287, 0.5181], ["O", 0.4206, 0.2742, 0.6966], ["O", 0.3148, 0.3204, 0.3123], ["O", 0.189, 0.5123, 0.3273], ["O", 0.2341, 0.5632, 0.8225], ["Ti", 0.3294, 0.612, 0.6358], ["Ti", 0.6729, 0.819, 0.6507], ["O", 0.0078, 0.763, 0.6627], ["Sc", 0.0247, 0.5358, 0.7991], ["Ti", 0.1908, 0.8416, 0.6837], ["Sc", 0.3413, 0.1856, 0.7774], ["Sc", 0.0082, 0.4226, 0.5251], ["Sc", 0.9066, 0.0063, 0.327], ["O", 0.1534, 0.1966, 0.7692], ["O", 0.2875, 0.2085, 0.4519], ["Ti", 0.169, 0.3612, 0.8029], ["O", 0.8562, 0.7252, 0.5439], ["O", 0.9005, 0.4725, 0.7145], ["O", 0.4495, 0.8331, 0.8371], ["O", 0.4976, 0.0795, 0.576], ["O", 0.8365, 0.0082, 0.8431], ["Ti", 0.9313, 0.1086, 0.583], ["Ti", 0.7484, 0.8416, 0.7909], ["O", 0.1487, 0.3311, 0.4125], ["O", 0.4949, 0.603, 0.3127], ["O", 0.9407, 0.6628, 0.8118], ["O", 0.0795, 0.4022, 0.7399], ["O", 0.0012, 0.9184, 0.2654], ["O", 0.3786, 0.6087, 0.4218], ["H", 0.9764, 0.2426, 0.2551], ["H", 0.0983, 0.9466, 0.257], ["H", 0.5136, 0.5588, 0.2773], ["H", 0.9467, 0.8684, 0.2278], ["H", 0.9281, 0.0099, 0.86], ["H", 0.1043, 0.0473, 0.9057], ["H", 0.5589, 0.729, 0.8621], ["H", 0.4492, 0.4741, 0.8318]]}, "structure_after_r2scan": {"lattice_angstrom": [[10.97, 0.0, 0.0], [-5.485, 9.5, 0.0], [0.0, 0.0, 21.044]], "sites_fractional": [["W", 0.1622, 0.6006, 0.0694], ["S", 0.8309, 0.2679, 0.9942], ["S", 0.8272, 0.2671, 0.1432], ["W", 0.3294, 0.9332, 0.0691], ["S", 0.9963, 0.6004, 0.9938], ["S", 0.9946, 0.6001, 0.1434], ["W", 0.1618, 0.1, 0.069], ["S", 0.8289, 0.7676, 0.9936], ["S", 0.8276, 0.7663, 0.1422], ["W", 0.3283, 0.4334, 0.0692], ["S", 0.9945, 0.1023, 0.9955], ["S", 0.9946, 0.0997, 0.1437], ["W", 0.495, 0.7669, 0.0682], ["S", 0.1623, 0.4343, 0.995], ["S", 0.1628, 0.4346, 0.1445], ["W", 0.4949, 0.2669, 0.0684], ["S", 0.1632, 0.9327, 0.9949], ["S", 0.1631, 0.9332, 0.143], ["W", 0.6616, 0.5997, 0.068], ["S", 0.3276, 0.2669, 0.9939], ["S", 0.3286, 0.2664, 0.1435], ["W", 0.8276, 0.9337, 0.0686], ["S", 0.4941, 0.5992, 0.9938], ["S", 0.4961, 0.6007, 0.1431], ["W", 0.6618, 0.1006, 0.0677], ["S", 0.3278, 0.7664, 0.9939], ["S", 0.3296, 0.767, 0.1438], ["W", 0.8286, 0.4341, 0.0683], ["S", 0.4939, 0.0998, 0.9942], ["S", 0.4962, 0.1009, 0.1432], ["W", 0.9954, 0.7666, 0.0684], ["S", 0.6617, 0.4332, 0.9933], ["S", 0.6617, 0.4335, 0.1428], ["W", 0.996, 0.2683, 0.0698], ["S", 0.6615, 0.9333, 0.9932], ["S", 0.6603, 0.9347, 0.1417], ["Ti", 0.6146, 0.8299, 0.3218], ["Sc", 0.0402, 0.0648, 0.7055], ["O", 0.3216, 0.4427, 0.6512], ["O", 0.6567, 0.0111, 0.3581], ["Sc", 0.0535, 0.9125, 0.5701], ["O", 0.7913, 0.0694, 0.5225], ["Ti", 0.348, 0.7369, 0.772], ["Sc", 0.5135, 0.5095, 0.706], ["O", 0.6557, 0.4943, 0.6256], ["O", 0.3484, 0.4635, 0.5229], ["O", 0.0828, 0.5666, 0.4408], ["O", 0.3309, 0.8613, 0.4327], ["Ti", 0.7256, 0.9964, 0.4427], ["Sc", 0.7867, 0.7465, 0.4583], ["O", 0.808, 0.5639, 0.4502], ["Ti", 0.484, 0.0082, 0.3785], ["O", 0.2455, 0.9306, 0.6057], ["O", 0.313, 0.0176, 0.3504], ["Ti", 0.7655, 0.546, 0.5527], ["O", 0.4234, 0.8295, 0.3258], ["O", 0.9697, 0.1986, 0.6687], ["O", 0.6978, 0.7133, 0.7115], ["O", 0.3872, 0.4183, 0.8033], ["O", 0.9152, 0.1274, 0.4085], ["Ti", 0.2728, 0.7067, 0.3763], ["O", 0.6017, 0.5811, 0.5005], ["Ti", 0.7152, 0.3478, 0.7637], ["O", 0.6384, 0.9787, 0.6273], ["O", 0.1229, 0.1188, 0.6147], ["O", 0.0513, 0.9996, 0.8752], ["O", 0.6367, 0.8208, 0.4827], ["O", 0.9269, 0.8855, 0.7646], ["Ti", 0.4822, 0.0315, 0.8321], ["Ti", 0.1592, 0.9122, 0.4054], ["O", 0.4306, 0.6563, 0.7191], ["O", 0.544, 0.2213, 0.7999], ["Ti", 0.6316, 0.0649, 0.6999], ["O", 0.8766, 0.2788, 0.5891], ["Ti", 0.9774, 0.3827, 0.6657], ["Sc", 0.6981, 0.3614, 0.4162], ["Sc", 0.0991, 0.8836, 0.8172], ["O", 0.7598, 0.8624, 0.3824], ["O", 0.7424, 0.8993, 0.2649], ["O", 0.1981, 0.0071, 0.733], ["O", 0.2851, 0.7431, 0.6739], ["Sc", 0.977, 0.3404, 0.3764], ["O", 0.5295, 0.4007, 0.4073], ["O", 0.9641, 0.2197, 0.2964], ["Ti", 0.2482, 0.315, 0.588], ["O", 0.1043, 0.0574, 0.3786], ["O", 0.0337, 0.3027, 0.8589], ["O", 0.6655, 0.247, 0.6798], ["O", 0.9923, 0.0191, 0.5066], ["O", 0.8416, 0.3857, 0.834], ["O", 0.1815, 0.9289, 0.4915], ["O", 0.461, 0.9803, 0.7387], ["O", 0.8419, 0.3116, 0.4594], ["O", 0.6526, 0.1111, 0.8796], ["O", 0.6851, 0.928, 0.7333], ["O", 0.3567, 0.7259, 0.5492], ["O", 0.5753, 0.0412, 0.4622], ["Sc", 0.8536, 0.6599, 0.7254], ["O", 0.1891, 0.7667, 0.7726], ["O", 0.9639, 0.7919, 0.4044], ["O", 0.7733, 0.1803, 0.7626], ["O", 0.9094, 0.5205, 0.5654], ["O", 0.8656, 0.9379, 0.6267], ["O", 0.1299, 0.7458, 0.3502], ["O", 0.316, 0.0229, 0.8479], ["O", 0.5586, 0.1969, 0.3628], ["O", 0.1277, 0.4939, 0.6136], ["Ti", 0.468, 0.6612, 0.5072], ["O", 0.5326, 0.6896, 0.6051], ["O", 0.0859, 0.2754, 0.5335], ["Ti", 0.3067, 0.47, 0.3596], ["Ti", 0.9658, 0.6132, 0.3974], ["Ti", 0.8264, 0.2011, 0.8445], ["O", 0.3781, 0.269, 0.5653], ["Sc", 0.3747, 0.225, 0.3623], ["Sc", 0.3623, 0.9242, 0.532], ["Ti", 0.0966, 0.1629, 0.4493], ["O", 0.628, 0.7154, 0.845], ["O", 0.8694, 0.4529, 0.3511], ["Sc", 0.5275, 0.2729, 0.6229], ["Sc", 0.6955, 0.1861, 0.535], ["O", 0.6719, 0.4847, 0.7568], ["Ti", 0.4681, 0.3855, 0.4909], ["O", 0.6255, 0.3474, 0.516], ["O", 0.4266, 0.2905, 0.6969], ["O", 0.321, 0.3428, 0.3125], ["O", 0.1957, 0.5319, 0.3271], ["O", 0.2385, 0.5779, 0.8218], ["Ti", 0.3355, 0.6288, 0.635], ["Ti", 0.6794, 0.8362, 0.6507], ["O", 0.0156, 0.7823, 0.6632], ["Sc", 0.0303, 0.5512, 0.7984], ["Ti", 0.1984, 0.8588, 0.6844], ["Sc", 0.3467, 0.2, 0.7776], ["Sc", 0.0159, 0.439, 0.5238], ["Sc", 0.9223, 0.0213, 0.326], ["O", 0.16, 0.214, 0.7678], ["O", 0.2952, 0.2302, 0.451], ["Ti", 0.1744, 0.3761, 0.8032], ["O", 0.8642, 0.7428, 0.5441], ["O", 0.9056, 0.4878, 0.7139], ["O", 0.4571, 0.8476, 0.8366], ["O", 0.5065, 0.0998, 0.5751], ["O", 0.8417, 0.0218, 0.8427], ["Ti", 0.9355, 0.1247, 0.5826], ["Ti", 0.7523, 0.8543, 0.7909], ["O", 0.1519, 0.3499, 0.4133], ["O", 0.5028, 0.6245, 0.3157], ["O", 0.9464, 0.6772, 0.8107], ["O", 0.0835, 0.4155, 0.7396], ["O", 0.9981, 0.9082, 0.2684], ["O", 0.3809, 0.631, 0.4227], ["H", 0.9933, 0.2599, 0.2547], ["H", 0.0774, 0.8934, 0.2738], ["H", 0.5214, 0.5762, 0.282], ["H", 0.9353, 0.8433, 0.2363], ["H", 0.9342, 0.0279, 0.859], ["H", 0.1225, 0.0695, 0.9022], ["H", 0.5619, 0.7425, 0.8618], ["H", 0.4564, 0.4889, 0.8317]]}, "definitions": "The barrier for holes is the channel's valence edge less the insulator's, and that for electrons is the insulator's conduction edge less the channel's. By our own rule, the glass's valence edge passes over one filled level for every 20 anions, which in oxides usually puts it 0.2 to 0.7 eV under the highest, and with nitrogen can put it further. Its conduction edge passes over up to as many empty levels that are spread over fewer than ten atoms.", "run_times": ["r²SCAN and HSE06 on the channel in our DFT code, 2 runs (3 to 12 atoms): 22 to 28 s each on 16 vCPUs (AMD EPYC, Intel Xeon).", "melt, quench and vibrations of the glass with PET-MAD, 6 runs (112 atoms): 1,436 to 2,249 s each on 4 vCPUs (AMD EPYC, Intel Xeon).", "r²SCAN relaxation of the glass in our DFT code, 6 runs (112 atoms): 162 to 376 s each on 16 vCPUs (AMD EPYC, Intel Xeon).", "levels of the glass in our DFT code, once with HSE06 and twice with dielectric-dependent PBE0, 6 runs (112 atoms): 349 to 673 s each on 16 vCPUs (AMD EPYC, Intel Xeon).", "melt and quench of the film with PET-MAD, 16 runs (124 atoms): 1,989 to 2,573 s each on 4 vCPUs (AMD EPYC).", "relaxation of the sheet on the film with PET-MAD and D3, 16 runs (160 atoms): 402 to 742 s each on 4 vCPUs (AMD EPYC).", "r²SCAN+rVV10 relaxation of the stack in our DFT code, 16 runs (160 atoms): 51 to 169 s each on 16 vCPUs (AMD EPYC, Intel Xeon)."]}